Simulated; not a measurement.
{"material": "A free film of tetragonal (P4₂/nmc) Hf0.5Zr0.5O2 with (100) faces, 8 layers of cations thick, at +1.5% biaxial strain, bare", "series": ["A free film of tetragonal (P4₂/nmc) Hf0.5Zr0.5O2 with (100) faces, 8 layers of cations thick, bare. What changes is the strain.", "A free film of a compound in the phase tetragonal (P4₂/nmc) with (100) faces, 8 layers of cations thick, at +1.5% biaxial strain, bare. What changes is the compound.", "A free film of Hf0.5Zr0.5O2 with faces that come from the fluorite cube's {110}, 8 layers of cations thick, at +1.5% biaxial strain, bare. What changes is the phase and its face."], "method": "Plane-wave PAW DFT in VASP 6.6.1, with static nuclei and a 600 eV cutoff, on a neutral periodic film of Hf8Zr8O32 with 14 Å of vacuum and a dipole correction. It was cut from the crystal's r²SCAN+rVV10 structure (indexed on a cell of 3.580, 3.580 and 5.181 Å at 90.0°, 90.0° and 90.0°), with a face of 5.258 × 7.268 Å at 90.0°. Hf and Zr fill alternate planes, which cross the film. Energies are on a 2×1 k-mesh that is shifted off Γ. Levels are on a 2×2 one with Γ, which can miss a band's edge, and so are HSE06's energies, as differences from r²SCAN+rVV10's. One-shot HSE06 is HSE06's energy and levels on r²SCAN+rVV10's orbitals, without self-consistency. There is no vibrational energy, substrate or electrode. The learned potential PET-MAD, with an electrostatic term of ours, relaxed 237 arrangements of a face on 1 cut between the layers of cations, with the inside held, and then 40 whole films. It also relaxed 10 starts made from the forms that like films take at another thickness or strain, in a smaller cell or in a like compound, or from its own with Hf and Zr exchanged. With steps from PET-MAD, r²SCAN+rVV10 relaxed 6 structures, and this is the lowest. The others ended +0.00, +0.00, +1.59, +1.59 and +1.76 eV from it. One that only DFT keeps may have little or no barrier against leaving its phase. No larger cell was searched, and no other phase unless this film or a like one fell into it. Every atom was free, with no symmetry. The other functionals' values are single points on that structure and on its crystal's. By our own marks, a film keeps its phase if at most a twentieth of its middle layers' bonds break, as few are new, and as vectors they lie within 0.3 Å of the crystal's on average, and keep 40% of the differences between their lengths. A bond that moves by over 1.2 Å counts as broken.", "known_errors": ["r²SCAN+rVV10's bare surface energies, as means over Wulff shapes, against 17 measured on oxides, nearly all by calorimetry on powders: 28% off on average (our mark is 25%), and 7 are too large in size; the changes between them are 79% off (mark 50%), and 37 of 49 go the right way. This missed our marks. The measurements disagree too: monoclinic ZrO2 has 3.45 J/m² by its heat of solution (Radha et al., 2009), and 1.93 by that of adsorbing water (Drazin and Castro, 2015).", "r²SCAN+rVV10's shifts of the outer atoms, against 18 from diffraction on TiO2, Al2O3, MgO and ZnO: 64% off on average (our mark is 40%), and 12 are too large in size; 16 of 18 have the right sign. This missed our marks.", "The crystals' ionisation energies in HSE06, one-shot or self-consistent, against 9 from photoemission on oxides and GaN: 7% off on average (our mark is 10%), and 3 are too large in size; the changes between them are 71% off (mark 50%), and 24 of 27 go the right way. This missed our marks.", "A search with twice the effort, from another seed, found a lower form, by over 0.02 J/m², in 0 of 40 bare films that keep their phase. The largest gain was 0.00 J/m², or 0% of their mean surface energy.", "The records give the forms so found, but a film with no such start may have missed as much.", "In PBEsol, Quantum ESPRESSO's energies for each area differ from VASP's by 1.1% on average, in 82 of our bare films.", "On average over the 306 of our bare Hf0.5Zr0.5O2 films that had both, one-shot HSE06 differs from self-consistent HSE06 by 0.2% in the energy for each area, +0.05 eV (+0.6%) in the ionisation energy and +0.13 eV (+2.4%) in the gap."], "doubts": ["Some of these results are doubtful; see the notes after them."], "thickness_at_the_crystal's_density_nm": 1.41, "r²SCAN+rVV10_phase": "Of the 96 bonds that its middle has as cut, it has broken 12, and it has made 0 new. As vectors they lie 0.43 Å from the crystal's, and have 110% of the differences between their lengths. The coordination there is 6.2. So it has left its phase, as it was cut. Of the compound's crystals that we calculated, each turned and strained to fit, the nearest to its middle is tetragonal (P4₂/nmc), with the atoms a root-mean-square 0.24 Å off, and the next is polar orthorhombic (Pca2₁), at 0.46 Å. That is no close fit.", "energies": {"about": "The film's energy over that of its crystal under the same strain, for the area of its two faces, so it's their mean.", "excess_energy_J_per_m2": {"r²SCAN+rVV10": 1.599, "r²SCAN": 1.322, "PBEsol": 1.204, "LDA": 1.461, "one-shot HSE06": 1.169, "HSE06": 1.164, "spread_as_percent_of_the_main_value": 27}, "the_compound's_usual_phase": "monoclinic (P2₁/c)", "the_film's_energy_over_that_phase's_crystal_meV_per_cation": {"r²SCAN+rVV10": 584.3, "r²SCAN": 514.4, "PBEsol": 481.8, "LDA": 554.7, "one-shot HSE06": 485.9, "HSE06": 483.5}, "its_own_crystal's_part_of_that_meV_per_cation": {"r²SCAN+rVV10": 107.5, "r²SCAN": 120.3, "PBEsol": 123.0, "LDA": 119.1, "one-shot HSE06": 137.4, "HSE06": 136.4}}, "r²SCAN+rVV10_stress": {"about": "The film's stress beyond its crystal's, as the mean of its two faces. It's positive where a face would shrink, and x is along the cell's first axis.", "excess_stress_N_per_m": {"xx": -6.66, "yy": 9.86, "xy": -0.07}, "the_crystal's_own_GPa": {"xx": 4.48, "yy": 3.47, "xy": 0.04}}, "levels_eV": {"the_top's_vacuum_over_the_bottom's": {"r²SCAN+rVV10": 0.0, "r²SCAN": 0.0, "PBEsol": 0.0, "LDA": 0.0, "HSE06": 0.0}, "about_the_edges": "Against the vacuum beside each face. The film's own edges are its last filled and first empty levels, wherever in the film they lie.", "the_film's_own_edges": {"r²SCAN+rVV10": {"top": {"ionisation_energy": 6.08, "electron_affinity": 1.93}, "bottom": {"ionisation_energy": 6.08, "electron_affinity": 1.93}, "gap": 4.15}, "one-shot HSE06": {"top": {"ionisation_energy": 6.83, "electron_affinity": 1.5}, "bottom": {"ionisation_energy": 6.83, "electron_affinity": 1.5}, "gap": 5.34}, "HSE06": {"top": {"ionisation_energy": 6.77, "electron_affinity": 1.55}, "bottom": {"ionisation_energy": 6.77, "electron_affinity": 1.55}, "gap": 5.22}}}, "r²SCAN+rVV10_structure": {"about": "Coordinations are Hoppe's effective ones, with their weighted bond lengths. An anion's charge is Bader's, with its hydrogens'. A face's anions are those down to 1.2 Å under its outer layer of cations.", "space_group_within_0.05_A": "P-1", "its_cut_leaves_two_like_faces": true, "the_crystal": {"coordination": 6.4, "bond_A": 2.144, "bader_charge_e": 2.68, "anions": ["8 O on 4 cations at 2.24 Å, -1.34 e"]}, "layers_of_cations_from_the_top": {"coordination": [5.5, 6.4, 6.1, 6.2, 6.2, 6.1, 6.4, 5.5], "bond_A": [2.112, 2.136, 2.114, 2.123, 2.123, 2.114, 2.136, 2.112], "bader_charge_e": [2.61, 2.64, 2.65, 2.66, 2.66, 2.65, 2.64, 2.61]}, "spacings_between_them_A": [1.115, 2.485, 1.265, 2.381, 1.265, 2.485, 1.115], "their_changes_from_the_crystal's_percent": [-37.0, 40.5, -28.5, 34.7, -28.5, 40.5, -36.9], "each_face's_anions_and_any_foreign_ones_inside": {"top": ["4 O on 3 cations at 2.16 Å, -1.31 e"], "bottom": ["4 O on 3 cations at 2.16 Å, -1.31 e"]}, "cell_A": [[5.258, 0.0, 0.0], [0.0, 7.268, 0.0], [0.0, 0.0, 26.9]], "fractional_positions": {"O": "0.4536 0.5046 0.7397; 0.4496 0.9963 0.7394; 0.9900 0.5028 0.7377; 0.9884 0.9975 0.7372; 0.5154 0.2530 0.6747; 0.5092 0.7478 0.6724; 0.9936 0.2535 0.6682; 0.9885 0.7473 0.6681; 0.7885 0.4963 0.6046; 0.7954 0.0039 0.6043; 0.2750 0.0036 0.5995; 0.2664 0.4982 0.5982; 0.3688 0.7533 0.5370; 0.3587 0.2480 0.5356; 0.8388 0.2476 0.5323; 0.8462 0.7532 0.5322; 0.6531 0.9976 0.4679; 0.6606 0.5032 0.4677; 0.1407 0.5035 0.4645; 0.1306 0.9982 0.4630; 0.2328 0.2533 0.4018; 0.2245 0.7478 0.4005; 0.7041 0.7470 0.3957; 0.7108 0.2544 0.3954; 0.5111 0.0036 0.3319; 0.5059 0.4976 0.3318; 0.9905 0.0032 0.3276; 0.9841 0.4980 0.3253; 0.5113 0.7535 0.2628; 0.5097 0.2480 0.2623; 0.0501 0.7548 0.2606; 0.0460 0.2464 0.2603", "Zr": "0.2373 0.2525 0.7256; 0.7235 0.9991 0.6838; 0.0822 0.7527 0.5914; 0.5550 0.4991 0.5442; 0.9443 0.2525 0.4558; 0.4172 0.9990 0.4086; 0.7761 0.7522 0.3163; 0.2623 0.4985 0.2744", "Hf": "0.2375 0.7487 0.7247; 0.7258 0.5017 0.6836; 0.0768 0.2493 0.5912; 0.5596 0.0024 0.5444; 0.9398 0.7491 0.4556; 0.4226 0.5022 0.4088; 0.7738 0.2492 0.3164; 0.2621 0.0022 0.2753"}}, "notes_on_the_results": {"doubts": ["This film has left the phase that it was cut from, so its values are those of what it became, and its energy for each area isn't that phase's surface energy. "]}, "run_times": ["a crystal's r²SCAN+rVV10 relaxation in VASP, with steps from PET-MAD, 7 runs (12 to 24 atoms): 246 to 776 s each on 16 vCPUs (AMD EPYC, Intel Xeon).", "a search of the faces with the learned potential PET-MAD, 2 runs (48 atoms): 279 to 424 s each on 16 vCPUs (AMD EPYC).", "a film's r²SCAN+rVV10 relaxation in VASP, with steps from PET-MAD, 11 runs (48 atoms): 334 to 2,253 s each on 16 vCPUs (AMD EPYC, Intel Xeon).", "relaxations with the learned potential PET-MAD, 2 runs (48 atoms): 93 to 98 s each on 8 vCPUs (AMD EPYC, Intel Xeon).", "a film's single points in VASP, in r²SCAN+rVV10, r²SCAN, PBEsol and the LDA, with Bader's charges by critic2 (48 atoms): 711 s on 16 vCPUs (AMD EPYC).", "a film's one-shot HSE06 single point in VASP, after one in r²SCAN+rVV10 (48 atoms): 642 s on 16 vCPUs (AMD EPYC).", "a film's HSE06 single point in VASP, after one in r²SCAN+rVV10 (48 atoms): 5,709 s on 32 vCPUs (Intel Xeon).", "a crystal's single points in VASP, in r²SCAN+rVV10, r²SCAN, PBEsol and the LDA, with Bader's charges by critic2, 2 runs (12 atoms): 165 to 167 s each on 8 vCPUs (AMD EPYC, Intel Xeon).", "a crystal's one-shot HSE06 single point in VASP, after one in r²SCAN+rVV10, 4 runs (12 atoms): 121 to 210 s each on 8 vCPUs (AMD EPYC, Intel Xeon).", "a crystal's HSE06 single point in VASP, after one in r²SCAN+rVV10, 4 runs (12 atoms): 929 to 1,375 s each on 32 vCPUs (AMD EPYC, Intel Xeon).", "a crystal's single points in VASP, in r²SCAN+rVV10, r²SCAN, PBEsol and the LDA, with Bader's charges by critic2, 2 runs (12 atoms): 173 to 322 s each on 16 vCPUs (AMD EPYC)."]}